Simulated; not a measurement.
{"title": "an adsorbed IrF₅ taking F from the terrace, and leaving as IrF₆, on Ir(111) with 4 F on the cell's terrace", "sort": "a metal adatom's uptake of a ligand, and its desorption", "process": "chemical etching, by neutral molecules or atoms in a vacuum, with no ions, light or solvent", "equation": "*IrF₅ + *F → IrF₆(g)", "notation": "A star marks an atom or group that is bound to the metal, and (g) one molecule in the gas. The adatom is written with every ligand that touches it, whether or not that also touches the terrace.", "surface": "Ir(111), with one Ir adatom as *IrF₅, and 4 further F on the terrace in each cell (3.9 per nm²). A learned potential relaxed 240 arrangements, and DFT 3 of the lowest that have just those ligands on the adatom, a further F near it and a whole terrace. The lowest that kept those ligands and the terrace in DFT began the search for paths. But the energies count from a form that r²SCAN+rVV10 puts about 0.25 eV lower. It came from a later check, which compared the minima that DFT had already met with any new ones that a learned potential proposed and DFT relaxed, with the further F at any distance. Another may be lower still.", "series": [{"series": "A metal's adatom takes a ligand from the terrace and desorbs (the element that it takes: F; the atoms of that element that it already has: 5; its other ligands, which are O atoms: 0; the atoms of that element on the cell's terrace: 4)", "what_changes": "the metal and its face", "here": "Ir on Ir(111)"}, {"series": "A metal's adatom takes a ligand from the terrace and desorbs (the metal and its face: Ir on Ir(111); the element that it takes: F; its other ligands, which are O atoms: 0; the atoms of that element on the cell's terrace: 4)", "what_changes": "the atoms of that element that it already has", "here": 5}, {"series": "A metal's adatom takes a ligand from the terrace and desorbs (the metal and its face: Ir on Ir(111); the element that it takes: F; the atoms of that element that it already has: 5; its other ligands, which are O atoms: 0)", "what_changes": "the atoms of that element on the cell's terrace", "here": 4}], "method": {"slab": "The slab was cut from the bulk crystal, with 4 atomic layers. The lowest 2 are held at the bulk's places. For this record DFT relaxed all but the 32 held atoms of the slab's 74 (Ir₆₅F₉), in a periodic cell of 10.84 by 10.84 Å at 120° (1.02 nm²) that is 22.5 Å high.", "dft": "Plane-wave PAW DFT, with a cutoff of 570 eV (around which the plane waves fade out), a 3×3 mesh of k-points shifted from Γ by 0.5 and 0.5 of a step, Gaussian smearing of 0.2 eV and a dipole correction. Each gas is one molecule in a box, at the same cutoff. Structures were converged on r²SCAN+rVV10's own forces, to 0.03 eV/Å unless a doubt says otherwise, by our optimiser, in which a learned potential only chooses the next point. Each energy is then a single point with a search for lower electronic states, magnetic ones included. The values in rev-vdW-DF2 and RPBE are such single points on r²SCAN+rVV10's structures, and not those methods' own minima or saddles. RPBE has no dispersion term, so can put a state that dispersion binds, as it does a large adsorbed molecule, far too high.", "search": "Paths were searched with the potential PET-MAD (PET-MAD-S 1.6, learned from r²SCAN without spin), with D3(BJ) added. From 2 choices of reacting atoms it relaxed 240 poses with the bonds half made, tried to climb from 0 of them to saddles, and drove the bonds from 30 other starts, and found 3 paths, repeats included. The choices were of these sorts: with F pulled along the terrace; with F pulled off the terrace. One of the lowest paths was then tried in DFT. A path, or another reaction altogether, may exist. Beside those counts, a second search from 20 new starts, with another learned potential, offered DFT no further path.", "zero_point_terms": "They are harmonic, from the vibrations of 8 atoms at and around the reacting bonds, with all the others held.", "warnings": "The optimiser's points go through the program's interface for dynamics, which can warn of a trajectory's energy whenever the search jumps to an unrelated structure. A real change of electronic state at a given structure shows against its single point, and is then listed as a doubt."}, "known_errors": ["This sort of step hasn't been checked against measurements. In a related check of 14 measured bonds of H, O, Cl and I atoms to metals, r²SCAN+rVV10 overbound by a mean 12% (28% in the four with a halogen), where RPBE erred by 5%.", "In 25 such steps whose site and path were searched again, from other seeds and harder, the barrier moved by a mean 0.09 eV (16%). It fell by 0.1 to 0.2 eV in four, and rose by 0.1 to 0.5 eV in six. ", "Energies are electronic ones, extrapolated to no smearing, with no zero-point, thermal or entropy terms and no spin–orbit coupling. They hold for this slab and coverage, and the slab's size wasn't varied for this case.", "The adatom stands for one that a step edge, an ion or earlier etching has supplied, and the cost of making it isn't included. Real metals often etch through a thicker reacted layer, or as dimers and trimers, which weren't calculated.", "In tests on other adsorbates, a slab of six planes bound them more strongly than this one, by a mean 0.11 eV in r²SCAN+rVV10 (5% for CO)."], "doubts": ["The leaving molecule has an open shell, for which semilocal DFT without spin–orbit coupling is less sure. That bears only on the energies to the gas."], "reacting_bonds": {"mechanism_searched": "The adatom binds one more F, which may also stay bound to the terrace. The path ends at the adsorbed IrF₆, if that has a minimum, and the desorption is then given only as an energy.", "bonds_to_form": ["Ir65–F71"]}, "outcome": "No path for this step was found, so the barrier is unknown. The search ended thus: “It reacted in another way first.” The product is the lowest that a separate search with the potential found, relaxed by DFT.", "values": [{"quantity": "barrier", "definition": "No path was found.", "eV": null}, {"quantity": "reaction energy", "definition": "The energy of the products apart less that of the surface before the step. It's negative where the step releases energy. The surface after is the lowest of 4 relaxed forms.", "eV": {"r²SCAN+rVV10": 3.34, "rev-vdW-DF2": 2.61, "RPBE": 0.7}, "agreement": "The slab's 2 methods with dispersion agree on the sign, and span 0.73 eV, or 22% of r²SCAN+rVV10's value. RPBE, without dispersion, has the same sign as r²SCAN+rVV10.", "zero_point_term_to_add_eV": {"r²SCAN+rVV10": 0.02}}, {"quantity": "reaction energy to the lowest adsorbed product found", "definition": "The energy of the lowest adsorbed product of a separate search, to which no path was calculated, less that of the surface before the step. In it the adatom is clear of the terrace, and has F at 1.84 Å (clear of the terrace), F at 1.85 Å (clear of the terrace), F at 1.87 Å (clear of the terrace), F at 1.98 Å (on 1 terrace atom), F at 1.99 Å (on 1 terrace atom) and F at 2.01 Å (on 1 terrace atom).", "eV": {"r²SCAN+rVV10": 0.65, "rev-vdW-DF2": 0.53, "RPBE": -0.04}, "agreement": "The slab's 2 methods with dispersion agree on the sign, and span 0.12 eV, or 18% of r²SCAN+rVV10's value. RPBE, without dispersion, has the opposite sign to r²SCAN+rVV10."}, {"quantity": "desorption energy from the lowest adsorbed product found", "definition": "The energy of the products apart less that of this adsorbed product. No barrier to it was searched for.", "eV": {"r²SCAN+rVV10": 2.69, "rev-vdW-DF2": 2.08, "RPBE": 0.74}, "agreement": "The slab's 2 methods with dispersion agree on the sign, and span 0.61 eV, or 23% of r²SCAN+rVV10's value. RPBE, without dispersion, has the same sign as r²SCAN+rVV10."}], "notes": ["In the surface after the step the other adsorbed F atoms are in the lowest arrangement that was relaxed for this record, so the energies to the gas include their rearranging."], "states": {"about": "All of these are r²SCAN+rVV10's, unless a key names another method. An atom's number is its place in the cell, and a bonded neighbour is any atom within about 1.3 times the sum of the covalent radii, which at a saddle can be a mere contact. Energies count from the surface before the step, with any arriving gas far away. Atoms' moments are Hirshfeld's. Where a molecule has no bound empty level, its LUMO is a state of its box. A d band's centre is taken from 10 eV below the Fermi level to 5 eV above. The dipole is the whole cell's, and is positive where its positive end is on top.", "in_order": [{"state": "the surface before the step", "is": "a minimum", "energy_eV": 0.0, "lengths_Å": {"Ir65–F71": 3.63}, "bonded_neighbours_Å": {"Ir65": "F66 1.89, F68 1.97, F67 1.97, F70 2.01, F69 2.01, Ir53 2.58, Ir52 2.59", "F71": "Ir57 1.91"}, "bader_charges_e": {"Ir65": 1.68, "F71": -0.52}, "work_function_eV": 7.52, "d_band_centres_from_the_fermi_level_eV": {"Ir65": -1.96}, "dipole_e_Å": -1.05}, {"state": "the surface after the step", "is": "a minimum", "work_function_eV": 6.52, "dipole_e_Å": -0.49}, {"state": "the leaving gas", "is": "a molecule of IrF₆", "lengths_Å": {"Ir65–F71": 1.84}, "bonded_neighbours_Å": {"Ir65": "F71 1.84, F68 1.84, F67 1.84, F70 1.84, F66 1.84, F69 1.84", "F71": "Ir65 1.84"}, "bader_charges_e": {"Ir65": 2.8, "F71": -0.47}, "moments_muB": {"molecule": 3.0, "Ir65": 1.72, "F66": 0.21, "F67": 0.21, "F68": 0.21}, "homo_lumo_gap_eV": {"r²SCAN+rVV10": 1.76}}]}, "structures": {"about": "Positions in Å of the reacting groups and the atoms that hold them, with the vacuum along +z. The minima and saddles are r²SCAN+rVV10's. The slab is periodic in its plane, so two bonded atoms may be printed a cell apart.", "the surface before the step": "Ir49 0.00 6.30 12.61; Ir52 1.34 3.84 12.63; Ir53 2.71 6.34 12.62; Ir56 4.06 3.87 12.62; Ir57 5.42 6.30 12.59; Ir65 2.02 5.11 14.78; F66 2.00 5.12 16.67; F67 1.24 3.30 14.75; F68 2.81 6.91 14.75; F69 0.27 6.10 14.69; F70 3.76 4.11 14.70; F71 5.42 6.34 14.50", "the surface after the step": "Ir49 -0.02 6.24 12.56; Ir52 1.36 3.91 12.56; Ir53 2.71 6.22 12.56; Ir56 4.06 3.91 12.56; Ir57 5.44 6.24 12.56"}, "run_times": ["search for an adatom's site with the learned potential PET-MAD and D3(BJ), 2 runs (74 atoms): 513 to 1,159 s each on 16 vCPUs (AMD EPYC, Intel Xeon).", "r²SCAN+rVV10 relaxation, with the learned potential PET-MAD choosing the steps, 15 runs (67 to 74 atoms): 132 to 2,254 s each on 16 vCPUs (AMD EPYC, AMD EPYC 9755, Intel Xeon).", "r²SCAN+rVV10 single point, with a search for lower electronic states, 15 runs (67 to 74 atoms): 619 to 3,871 s each on 16 vCPUs (AMD EPYC, AMD EPYC 9755, Intel Xeon).", "r²SCAN+rVV10 relaxations of a molecule in the DFT code, from several shapes and spins (7 atoms): 406 s on 8 vCPUs (AMD EPYC).", "starts for a second search with the learned potential PET-MAD and D3(BJ), 3 runs (74 atoms): 298 to 338 s each on 8 vCPUs (AMD EPYC, Intel Xeon).", "searches for saddles and their ends with a learned potential, and not DFT, 3 runs (74 atoms): 73 to 124 s each on one shared H100.", "search for the step's paths with the learned potential PET-MAD and D3(BJ), 3 runs (74 atoms): 3,530 to 10,683 s each on 16 vCPUs (AMD EPYC, Intel Xeon).", "r²SCAN+rVV10 search for saddles and their ends in the DFT code, with the learned potential PET-MAD choosing the steps, 2 runs (74 atoms): 10,896 to 16,772 s each on 16 vCPUs (AMD EPYC).", "search for the lowest product with the learned potential PET-MAD and D3(BJ) (74 atoms): 222 s on 16 vCPUs (AMD EPYC).", "relaxations with the learned potential PET-MAD and D3(BJ) (67 atoms): 308 s on 8 vCPUs (AMD EPYC).", "r²SCAN+rVV10 relaxation of a molecule in the DFT code, with the learned potential PET-MAD choosing the steps (7 atoms): 120 s on 8 vCPUs (Intel Xeon).", "r²SCAN+rVV10 single point of a molecule in the DFT code, with a search for lower electronic states (7 atoms): 81 s on 8 vCPUs (Intel Xeon).", "r²SCAN+rVV10 relaxation of a molecule in the DFT code, with the learned potential PET-MAD choosing the steps (7 atoms): 68 s on 16 vCPUs (Intel Xeon).", "r²SCAN+rVV10 single point of a molecule in the DFT code, with a search for lower electronic states (7 atoms): 40 s on 16 vCPUs (AMD EPYC).", "rev-vdW-DF2 single point of a molecule in the DFT code, with a search for lower electronic states (7 atoms): 94 s on 8 vCPUs (Intel Xeon).", "RPBE single point of a molecule in the DFT code, with a search for lower electronic states (7 atoms): 52 s on 8 vCPUs (Intel Xeon).", "rev-vdW-DF2 single point, with a search for lower electronic states, 3 runs (67 to 74 atoms): 408 to 1,246 s each on 16 vCPUs (AMD EPYC 9755, Intel Xeon, Intel Xeon 6975P-C).", "RPBE single point, with a search for lower electronic states, 3 runs (67 to 74 atoms): 313 to 616 s each on 16 vCPUs (AMD EPYC, AMD EPYC 9755, Intel Xeon 6975P-C).", "r²SCAN+rVV10 force constants by finite differences in the DFT code, 2 runs (67 to 74 atoms): 397 to 4,025 s each on 16 vCPUs (AMD EPYC 9755).", "r²SCAN+rVV10 force constants by finite differences in the DFT code (7 atoms): 997 s on 8 vCPUs (Intel Xeon)."]}